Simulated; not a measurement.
{"formula": "Ta5NbMo6", "space_group": "Immm", "property": "relaxed structure and formation energy", "method": {"name": "r²SCAN", "program": "dft", "known_error": "On alloys and other crystals with few anions or none in our tests, it missed measured formation enthalpies by 0.05 eV per atom and volumes by 1.5% on average. Its competing phases and elements may have used any of our builds. Put on one zero, their energies agreed within 0.13 meV per atom in nine of ten, but about one magnetic run in fifty ended in another state."}, "notes": ["A learned potential took the relaxation's first steps, and DFT finished it. No distortion of lower symmetry was looked for, except any that an order of spins or orbitals brings, so the crystal may be unstable against one.", "The values with spin–orbit coupling rest on a further run, with no atom moved. All the others leave it out.", "The hull is built from a list of measured and predicted phases of these elements, in the same method. Most of those were relaxed by a learned potential and then loosely by DFT, which in a few left the potential's cell as it was.", "In our tests the cohesive energies of 22 transition metals missed by 0.4 eV per atom on average, and a compound carries its elements' errors in proportion.", "The states at the Fermi level are averaged over about 0.1 eV.", "A label such as Ta1 counts that element's sites, in the structure's order.", "The formation energy is relative to bcc Ta, bcc Nb and bcc Mo.", "Our list of phases has no other structure of this formula, so none was compared."], "values": {"formation_energy_eV_per_atom": -0.188, "energy_above_hull_meV_per_atom": 0, "cohesive_energy_eV_per_atom": 6.85, "band_gap_eV": 0.0, "states_at_fermi_level_per_eV_per_atom": 0.58, "unenhanced_sommerfeld_coefficient_mJ_per_K2_per_mol_of_atoms": 1.38, "density_g_per_cm3": 13.09, "volume_Å3_per_atom": 16.63, "magnetic_order": "none", "formation_energy_with_spin_orbit_eV_per_atom": -0.194, "band_gap_with_spin_orbit_eV": 0.0, "states_at_fermi_level_with_spin_orbit_per_eV_per_atom": 0.57, "dimensions_of_bonding": 3, "is_polar": false, "nearest_neighbours_Å": {"Nb–Mo": 2.78, "Ta–Mo": 2.78}, "neighbours": {"Ta1": "8 Mo (4 at 2.78 and 4 at 2.79 Å), 4 Ta at 3.21 Å and 2 Nb at 3.22 Å", "Ta2": "8 Mo (6 at 2.78 and 2 at 2.79 Å), 4 Ta (2 at 3.21 and 2 at 3.22 Å) and 2 Nb at 3.22 Å", "Ta3": "8 Mo at 2.79 Å and 6 Ta (4 at 3.21 and 2 at 3.22 Å)", "Nb": "8 Mo at 2.78 Å and 6 Ta at 3.22 Å", "Mo1": "2 Nb at 2.78 Å, 6 Ta at 2.79 Å and 6 Mo (5 at 3.21 and 1 at 3.22 Å)", "Mo2": "7 Ta (4 at 2.78 and 3 at 2.79 Å), 1 Nb at 2.78 Å and 6 Mo (3 at 3.21 and 3 at 3.22 Å)"}, "lowest_mixture_of_other_formulas": [{"formula": "TaMo", "space_group": "Pm-3m", "share_of_atoms": 0.611, "formation_energy_eV_per_atom": -0.199, "structure_is_from": "OQMD"}, {"formula": "Ta2Nb3Mo4", "space_group": "P-3m1", "share_of_atoms": 0.25, "formation_energy_eV_per_atom": -0.156, "structure_is_by_analogy": true}, {"formula": "Ta2Mo3", "space_group": "I4/mmm", "share_of_atoms": 0.139, "formation_energy_eV_per_atom": -0.199, "structure_is_from": "Alexandria"}], "energy_above_that_mixture_meV_per_atom": 0}, "structure": {"cell": {"a": 4.548, "b": 6.432, "c": 13.644}, "sites": [["Ta", "2a", 0, 0, 0], ["Ta", "4i", 0, 0, 0.3325], ["Ta", "4j", 0.5, 0, 0.1665], ["Nb", "2d", 0.5, 0, 0.5], ["Mo", "4h", 0, 0.2496, 0.5], ["Mo", "8l", 0, 0.2502, 0.1665]], "relaxed_in": "r²SCAN", "before_relaxation": {"source": "a calculated one from the Alexandria database", "space_group": "Immm", "cell": {"a": 4.571, "b": 6.451, "c": 13.713}, "sites": [["Ta", "2a", 0, 0, 0], ["Ta", "4i", 0, 0, 0.3328], ["Ta", "4j", 0.5, 0, 0.1665], ["Nb", "2d", 0.5, 0, 0.5], ["Mo", "4h", 0, 0.2498, 0.5], ["Mo", "8l", 0, 0.2501, 0.1666]]}}, "notes_on_the_results": {"notes": ["The relaxed crystal is itself among the listed phases, one from Alexandria.", "No lower state came from starting with parallel spins."]}, "run_times": {"relaxation_and_ground_state": ["The learned potential PET-MAD, first guess at the structure, which DFT may not use (12 atoms): 9 s on 4 vCPUs (Intel Xeon).", "r²SCAN single point, 4 runs (12 atoms): from 9 s (160 k-points, light settings) to 17 s (160 k-points, spin-polarised, light settings) on 4 vCPUs (AMD EPYC), summing to 56 s.", "r²SCAN single point (12 atoms, 480 k-points): 11 s on 16 vCPUs (AMD EPYC).", "r²SCAN relaxation, 2 runs (12 atoms): 11 s (192 k-points, 5 steps) and 15 s (480 k-points, 4 steps) on 16 vCPUs (AMD EPYC).", "r²SCAN single point with band energies (12 atoms, 240 k-points, bands at 194 k-points): 17 s on 16 vCPUs (AMD EPYC).", "r²SCAN single point with density of states (12 atoms, 135 k-points, 1,080-point k-mesh for the density of states): 14 s on 16 vCPUs (AMD EPYC).", "r²SCAN+SOC single point with density of states (12 atoms, 135 k-points, 1,080-point k-mesh for the density of states): 44 s on 16 vCPUs (AMD EPYC).", "Together these used 34 vCPU-minutes."]}}